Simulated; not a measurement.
{"formula": "Y3BiSb2", "space_group": "P-3m1", "property": "relaxed structure and formation energy", "method": {"name": "r²SCAN+rVV10", "program": "dft", "known_error": "On compounds with a large volume per atom in our tests, it missed measured formation enthalpies by 0.06 eV per atom and volumes by 1.7% on average. Its competing phases and elements may have used one too. Put on one zero, their energies agreed within 0.13 meV per atom in nine of ten, but about one magnetic run in fifty ended in another state."}, "notes": ["A learned potential took the relaxation's first steps, and DFT finished it. No distortion of lower symmetry was looked for, except any that an order of spins or orbitals brings, so the crystal may be unstable against one.", "The values with spin–orbit coupling rest on a further run, with no atom moved. All the others leave it out.", "The hull is built from a list of measured and predicted phases of these elements, in the same method. Most of those were relaxed by a learned potential and then loosely by DFT, which in a few left the potential's cell as it was.", "In our tests the cohesive energies of 22 transition metals missed by 0.4 eV per atom on average, and a compound carries its elements' errors in proportion.", "Without spin–orbit coupling, which lowers free atoms of Tl, Pb, Bi and Po, the cohesive energy is too high.", "The states at the Fermi level are averaged over about 0.1 eV.", "A label such as Y1 counts that element's sites, in the structure's order.", "The formation energy is relative to hcp Y (ferromagnetic in r²SCAN+rVV10, unlike the real metal; the moments lower that metal by about 40 meV per Y atom), rhombohedral Bi and rhombohedral Sb.", "Our list of phases has no other structure of this formula, so none was compared."], "structure": {"cell": {"a": 4.394, "c": 10.784}, "sites": [["Y", "1a", 0, 0, 0], ["Y", "2d", "1/3", "2/3", 0.3288], ["Bi", "1b", 0, 0, 0.5], ["Sb", "2d", "1/3", "2/3", 0.835]], "relaxed_in": "r²SCAN+rVV10", "before_relaxation": {"source": "a calculated one from the Open Quantum Materials Database", "space_group": "P-3m1", "cell": {"a": 4.412, "c": 10.821}, "sites": [["Y", "1a", 0, 0, 0], ["Y", "2d", "1/3", "2/3", 0.3283], ["Bi", "1b", 0, 0, 0.5], ["Sb", "2d", "1/3", "2/3", 0.8348]]}}, "values": {"formation_energy_eV_per_atom": -1.316, "energy_above_hull_meV_per_atom": 0, "cohesive_energy_eV_per_atom": 4.84, "band_gap_eV": 0.0, "states_at_fermi_level_per_eV_per_atom": 0.11, "unenhanced_sommerfeld_coefficient_mJ_per_K2_per_mol_of_atoms": 0.27, "density_g_per_cm3": 6.62, "volume_Å3_per_atom": 30.06, "magnetic_order": "none", "formation_energy_with_spin_orbit_eV_per_atom": -1.313, "band_gap_with_spin_orbit_eV": 0.0, "states_at_fermi_level_with_spin_orbit_per_eV_per_atom": 0.13, "dimensions_of_bonding": 3, "is_polar": false, "nearest_neighbours_Å": {"Y–Sb": 3.09, "Y–Bi": 3.14}, "neighbours": {"Y1": "6 Sb at 3.10 Å [octahedron]", "Y2": "3 Sb at 3.09 Å and 3 Bi at 3.14 Å", "Bi": "6 Y at 3.14 Å [octahedron]", "Sb": "6 Y (3 at 3.09 and 3 at 3.10 Å) [octahedron]"}, "lowest_mixture_of_other_formulas": [{"formula": "Y5BiSb4", "space_group": "R-3m", "share_of_atoms": 0.833, "formation_energy_eV_per_atom": -1.352, "structure_is_by_analogy": true}, {"formula": "YBi", "space_group": "Fm-3m", "share_of_atoms": 0.167, "formation_energy_eV_per_atom": -1.141, "structure_is_from": "the Materials Project"}], "energy_above_that_mixture_meV_per_atom": 0}, "notes_on_the_results": {"notes": ["The relaxed crystal is itself among the listed phases, one from OQMD.", "No lower state came from starting with parallel spins.", "Its electrons could fill whole bands, but these overlap the next by at least 0.95 eV."]}, "run_times": {"relaxation_and_ground_state": ["The learned potential PET-MAD, first guess at the structure, which DFT may not use (6 atoms): 9 s on 4 vCPUs (Intel Xeon).", "r²SCAN+rVV10 single point, 5 runs (6 atoms): from 7 s (75 k-points, spin-polarised) to 12 s (243 k-points, spin-polarised, light settings) on 4 vCPUs (AMD EPYC), summing to 48 s.", "r²SCAN+rVV10 relaxation (6 atoms, 243 k-points, 5 steps): 7 s on 16 vCPUs (AMD EPYC).", "r²SCAN+rVV10 single point with band energies (6 atoms, 243 k-points, bands at 139 k-points): 8 s on 16 vCPUs (AMD EPYC).", "r²SCAN+rVV10 single point with density of states (6 atoms, 144 k-points, 1,152-point k-mesh for the density of states): 7 s on 16 vCPUs (AMD EPYC).", "r²SCAN+rVV10+SOC single point with density of states (6 atoms, 144 k-points, 1,152-point k-mesh for the density of states): 18 s on 16 vCPUs (AMD EPYC).", "Together these used 14 vCPU-minutes."]}}